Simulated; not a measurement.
{"formula": "Cu3Rh3Se8", "space_group": "R-3m", "property": "orbital make-up of the electronic states", "method": {"name": "r²SCAN, with Löwdin's projections of the states", "program": "our DFT code", "known_error": "In our tests on 61 crystals, our DFT code and VASP agreed within 0.05 eV on a centre and 1 point on a share nine times in ten, but another choice of orbitals often changes a share by 10 to 60% of itself, and typically moves a centre by 0.1 eV, or by 0.3 for an early metal's d and 0.7 for a metal's p."}, "notes": ["Our DFT code projects the states on free atoms' orbitals, made orthogonal by Löwdin's method, and our own script averages over energy, so counts and shares are approximate.", "A shell's centre is the mean energy of the middle 80% of its filled states, over all its element's atoms, and its marks are the means around their 10% and 90% points. Its count includes its share of the bonds, so a formally empty shell has one too.", "Energies are from the Fermi level, and states are counted down to −12 eV, or −17 for Se 4p. A shell may have gaps between its marks, so its centre is a mean and needn't be a level. Weight in a distant band can pull a mark far out, and the centre too.", "Densities of states are of both spins, and are converged to about 5%, except beside narrow peaks and in dips. Those at the Fermi level are averaged over about 0.1 eV, so beside a steep edge they take in its tail.", "The rest of the states lies in shells that aren't named, such as most elements' outer s, or in no orbital, as between the atoms. Most metals' empty p shells aren't projected on, so their neighbours' counts and shares take in part of that weight.", "These states are calculated without spin–orbit coupling, which would split Se 4p."], "structure": {"cell": {"a": 7.283, "c": 17.838}, "sites": [["Cu", "3a", 0, 0, 0], ["Cu", "6c", 0, 0, 0.3766], ["Rh", "9d", 0.5, 0, 0.5], ["Se", "6c", 0, 0, 0.241], ["Se", "18h", 0.155, 0.845, 0.0868]], "relaxed_in": "r²SCAN", "starting_structure": "a calculated one from the Alexandria database"}, "values": {"filled_shells": {"Cu 3d": {"electrons_per_atom": 9.6, "centre_eV": -2.88, "lower_mark_eV": -4.3, "upper_mark_eV": -1.6}, "Rh 4d": {"electrons_per_atom": 7.9, "centre_eV": -2.68, "lower_mark_eV": -5.0, "upper_mark_eV": -0.9}, "Se 4p": {"electrons_per_atom": 4.4, "centre_eV": -3.56, "lower_mark_eV": -5.7, "upper_mark_eV": -0.7}}, "states_at_the_fermi_level_per_eV_per_atom": 0.8, "mean_states_per_eV_per_atom_in_ranges_from_the_fermi_level": {"−1.5 to 0 eV": 0.77, "−0.3 to 0 eV": 0.78, "0 to 0.3 eV": 0.61, "0 to 1.5 eV": 0.3}, "shares_at_the_fermi_level_percent": {"Se 4p": 63, "Rh 4d": 20, "Cu 3d": 14, "the rest": 3}, "states_at_the_fermi_level_per_eV_per_atom_of_its_element": {"Cu 3d": 0.51, "Rh 4d": 0.74, "Se 4p": 0.88}}, "ground_state": {"method": "r²SCAN", "program": "our DFT code", "energy_above_hull_meV_per_atom": 29, "magnetic_order": "none"}, "notes_on_the_results": {"notes": ["Within 1.5 eV of the Fermi level the density of states, per eV and atom and averaged over about 0.1 eV, is highest (1.52) at the lower end of that range. Within 1.5 eV of the Fermi level it is lowest (0.055) at +0.85 eV."]}, "run_times": {"this_property": ["Our DFT code, r²SCAN single point with density of states (14 atoms, 6×6×6 k-mesh, 11×11×11 k-mesh for the density of states): 34 s on 16 vCPUs (Intel Xeon)."]}}